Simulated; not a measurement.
{"formula": "SrCuSb", "space_group": "P6_3/mmc", "property": "point defect", "of": {"defect": "Mg on Cu's site"}, "method": {"name": "HSE06 supercell at one k-point, with the atoms held where r²SCAN+rVV10 left them after a search in PBEsol, and corrected for its size", "program": "VASP 6.6.1, with our DFT code for the band gap and the permittivities, our DFT code for the step to the valence-band top, and pydefect 0.10.1 for the correction", "known_error": "Twenty donors' levels were 0.13 eV from measured ones on average, but the eight deeper than 0.1 eV were 0.3 off and the worst 1.2; those tests had no host whose gap r²SCAN closes. Any check of this hybrid's levels against measurement, here or in the notes, used r²SCAN's step from the supercell's highest filled level to the valence-band top. None was repeated with the hybrid's own step, which is used here. That step is calculated in our DFT code, and is taken to be the same in VASP."}, "notes": ["Only the nearest neighbours are listed, so longer bonds may be left out."], "caution": "Some of these results are doubtful; see the notes after them.", "values": {"host_band_gap_eV": 0.4, "stable_charges": [1, 0], "further_charges_may_be_stable": true, "transition_levels": [{"charges": "+1/0", "above_valence_band_eV": null, "below_conduction_band_eV": null}]}, "structure": {"cell": {"a": 4.494, "c": 8.806}, "sites": [["Sr", "2a", 0, 0, 0], ["Cu", "2c", "1/3", "2/3", 0.25], ["Sb", "2d", "1/3", "2/3", 0.75]], "relaxed_in": "r²SCAN+rVV10", "starting_structure": "a calculated one from the Materials Project"}, "ground_state": {"method": "r²SCAN+rVV10", "program": "our DFT code", "energy_above_hull_meV_per_atom": 0, "magnetic_order": "none"}, "notes_on_the_results": {"notes": ["Charges from +1 to −1 were calculated, in a supercell of 48 atoms whose images lie 11.8 Å apart. There, at one mean-value k-point, away from Γ, VASP relaxed ten defect structures with PBEsol, and then, with r²SCAN+rVV10, the best at each charge that the defect held. A relaxation stops, often at its first step in the second functional, once it is predicted to gain under 4 meV more in the first or 8 meV in the second, and that gain is counted. One that runs out of steps may have up to 50 meV left. The size correction (after Kumagai and Oba) uses a static permittivity of 16.2 to 18.4 by axis. That permittivity may not be converged.", "VASP then ran HSE06 on two of the defect's structures and on the perfect cell, with the atoms held. Those are the states that were stable in r²SCAN or might become so, and the hybrid hasn't tested any other charge. The valence-band top is the perfect cell's highest level, moved by HSE06's own step from its k-point to the true top, and the gap of 0.4 eV is HSE06's by our DFT code. Spin–orbit coupling is left out, and may narrow that gap by up to a few tenths of an eV. The step from the perfect cell's highest filled level to the valence-band top is 0.64 eV, by two HSE06 runs in our DFT code on r²SCAN+rVV10's structures: the perfect supercell at its one k-point, and the crystal's own cell on a k-mesh. Having only one k-point shifts that level, usually downwards through the exact exchange, and counting the step from it cancels that error.", "A carrier is widely spread in the hybrid. In so small a cell its exchange with itself and the size correction then make its level too deep, so that isn't settled.", "As the Fermi level rises through the gap, the defect's charge goes from +1 to 0. (+1/0) isn't settled, and came out 0.26 eV above the valence-band top and 0.14 eV below the conduction-band bottom. No negative state was found to be stable in the gap.", "Counting from the valence-band top, the study from r²SCAN+rVV10's energies, in the same gap, has (+1/0) shallow, about 0.033 eV from the conduction-band bottom by a hydrogen-like model.", "At a charge of +1, it has 3 Sb at 2.72 Å, where Cu had 3 Sb at 2.59 Å. At a charge of 0, with one unpaired electron and 43% of the atoms' spin on one Mg and six Sr, it has 3 Sb at 2.71 Å, where Cu had 3 Sb at 2.59 Å.", "At a charge of 0 a carrier has a wide orbital, which in so small a cell gains up to 0.11 eV too much by exchange with itself, so it may be bound that much less.", "At a charge of −1 the extra electrons spread widely from each of the search's usual starting structures that settled in PBEsol, whose conduction band lies too low. So four distorted starting structures were relaxed again at a k-point where that band lies 0.11 eV higher. None gave a settled structure with those electrons localised in the gap. A DX centre isn't ruled out.", "The remaining notes are on the crystal's structure and ground state.", "In r²SCAN+rVV10, a gap as narrow as this crystal's is often half the real one, or less."]}, "run_times": {"this_property": ["Our DFT code, r²SCAN single point, 2 runs (6 atoms): 6 s (75 k-points) and 8 s (405 k-points) on 4 vCPUs (AMD EPYC).", "Our DFT code, r²SCAN single point with band energies, 4 runs (6 atoms, 196 k-points): from 8 s (bands at 12 k-points) to 12 s (bands at 77 k-points) on 4 vCPUs (AMD EPYC), summing to 36 s.", "Our DFT code, HSE06 single point with band energies, 2 runs (6 atoms, 108 k-points): 23 s (bands at 1 k-point) and 45 s (bands at 3 k-points) on 16 vCPUs (AMD EPYC).", "Our DFT code, r²SCAN DFPT Γ-point phonons, permittivity and Born charges with their ground state (6 atoms, 405 k-points, 1,372-point k-mesh for the density and further k-points of its own for the field's response): 2.2 min on 16 vCPUs (AMD EPYC).", "pydefect, finite-size charge corrections, 10 runs: 2 to 3 s each on 4 vCPUs (AMD EPYC), summing to 21 s.", "Our DFT code, HSE06 single point of the perfect supercell for the step to the valence-band top (48 atoms, 1 k-point): 41 s on 16 vCPUs (Intel Xeon).", "Our DFT code, HSE06 single point with band edges for the step to the valence-band top (6 atoms, 147 k-points): 17 s on 16 vCPUs (Intel Xeon).", "Its runs, timed or not, include those on the perfect crystal, and the semilocal search for the defect's structures."]}}